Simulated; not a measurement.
{"formula": "Cu2ZnGeS4", "space_group": "Pmn2_1", "property": "point defect", "of": {"defect": "Mg on Cu's site"}, "method": {"name": "HSE06 supercell at one k-point, with the atoms held where r²SCAN left them after a search in PBEsol, and corrected for its size", "program": "VASP 6.6.1, with our DFT code for the band gap and the permittivities, and pydefect 0.10.1 for the correction", "known_error": "Twenty donors' levels were 0.13 eV from measured ones on average, but the eight deeper than 0.1 eV were 0.3 off and the worst 1.2."}, "notes": ["Charges from +1 to −1 were calculated, in a supercell of 64 atoms whose images lie 11.6 Å apart. There, at one mean-value k-point, away from Γ, VASP relaxed nine defect structures with PBEsol, and then, with r²SCAN, the best at each charge that the defect held. A relaxation stops, often at its first step in the second functional, once it is predicted to gain under 4 meV more in the first or 8 meV in the second, and that gain is counted. One that runs out of steps may have up to 50 meV left. The size correction (after Kumagai and Oba) uses a static permittivity of 9.3 to 10.2 by axis.", "This Mg has its usual valence at a charge of +1, so at −1 the last electrons may be trapped on the host's atoms beside it, or lie in its own 3s shell. Only the nearest neighbours are listed, so longer bonds may be left out.", "The remaining notes are on the crystal's structure and ground state.", "A real form can lie above another if it is made at high pressure or temperature. DFT can also misrank two forms, as r²SCAN puts rutile above anatase, and hcp Co above bcc.", "r²SCAN puts Cu's and Ag's filled d levels too high, so such a compound's gap is typically 0.6 to 1.1 eV too narrow, and can close."], "caution": "Some of these results are doubtful; see the notes after them.", "values": {"host_band_gap_eV": 1.77, "stable_charges": null, "transition_levels": [{"charges": "+1/-1", "above_valence_band_eV": null, "below_conduction_band_eV": null}]}, "structure": {"cell": {"a": 7.414, "b": 6.482, "c": 6.17}, "sites": [["Cu", "4b", 0.2492, 0.17, 0], ["Zn", "2a", 0, 0.3437, 0.4924], ["Ge", "2a", 0, 0.6672, 0.9924], ["S", "2a", 0, 0.341, 0.8723], ["S", "2a", 0, 0.678, 0.3571], ["S", "4b", 0.2441, 0.8379, 0.8686]], "relaxed_in": "r²SCAN", "starting_structure": "a calculated one from the Materials Project"}, "ground_state": {"method": "r²SCAN", "program": "our DFT code", "energy_above_hull_meV_per_atom": 6, "magnetic_order": "none"}, "notes_on_the_results": {"notes": ["VASP then ran HSE06 on two of the defect's structures and on the perfect cell, with the atoms held. Those are the states that were stable in r²SCAN or might become so, and the hybrid hasn't tested any other charge. The valence-band top is the perfect cell's highest level, moved by r²SCAN's step from its k-point to the true top, and the gap of 1.8 eV is HSE06's by our DFT code.", "As the Fermi level rises through the gap, the defect's charge seems to go from +1 to −1. (+1/−1) isn't settled: at a charge of 0, the search for a trapped electron found only one that has at most a quarter of its orbital on any one atom, and whose depth this method can't give. Whatever that state's energy, the charges +1 and −1 cross 1.59 eV above the valence-band top and 0.19 eV below the conduction-band bottom, so the donor level is at least that deep. The charge of −1 may not be stable at all, since the state at a charge of 0 may lie lower.", "Counting from the valence-band top, the study from r²SCAN's energies, in the same gap, has (+1/−1) unsettled at 1.51 eV. Not all of that study's levels are settled.", "At a charge of +1, it has 4 S at 2.40 Å, where Cu had 4 S at 2.28 to 2.30 Å. At a charge of −1, it has 4 S at 2.37 to 2.45 Å, where Cu had 4 S at 2.28 to 2.30 Å, and one S atom has moved 1.0 Å towards the defect's site.", "At a charge of −1 the extra electrons spread widely from each of the search's usual starting structures that settled in PBEsol, whose conduction band lies too low. So four distorted starting structures were relaxed again at a k-point where that band lies 0.45 eV higher. The lowest structure that kept those electrons localised was relaxed in r²SCAN at the usual k-point, and kept them there too.", "The remaining notes are on the crystal's structure and ground state.", "The crystal lies 6 meV per atom above another structure of this formula, one from our own calculations in space group I-4."]}, "run_times": {"this_property": ["Our DFT code, r²SCAN single point (16 atoms, 36 k-points): 16 s on 4 vCPUs (AMD EPYC).", "Our DFT code, HSE06 single point with band energies (16 atoms, 54 k-points, bands at 1 k-point): 2.0 min on 16 vCPUs (AMD EPYC).", "Our DFT code, r²SCAN single point with band energies (16 atoms, 64 k-points, bands at 4 k-points): 22 s on 4 vCPUs (AMD EPYC).", "Our DFT code, r²SCAN DFPT Γ-point phonons, permittivity and Born charges with their ground state (16 atoms, 96 k-points, 294-point k-mesh for the density and further k-points of its own for the field's response): 3.4 min on 16 vCPUs (AMD EPYC).", "pydefect, finite-size charge corrections, 15 runs: 2 to 3 s each on 4 vCPUs, summing to 33 s.", "Its runs, timed or not, include those on the perfect crystal, and the semilocal search for the defect's structures."]}}